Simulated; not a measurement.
{"formula": "Mn2Si2O7", "space_group": "C2/m", "property": "band gap", "method": {"name": "HSE06, without phonons or spin–orbit coupling", "program": "dft", "known_error": "In our tests on 44 magnetic insulators of 3d metals, HSE06 missed the measured gap, mostly an edge of absorption, by 0.7 eV on average, and was usually too wide."}, "notes": ["HSE06's band edges were sought on its k-mesh, at points where the ground state's bands lie at or near their edges, and where its own levels pointed to a narrower gap. So a place that symmetry doesn't fix is usually taken from those bands, and is only rough.", "Excitations within a partly filled d shell can absorb light far below this gap.", "Coordinates of k are in the reciprocal axes of the conventional cell.", "The remaining notes are on the crystal's structure and ground state.", "r²SCAN+U can choose the wrong magnetic order, or give one to a crystal that really has none."], "caution": "The crystal's structure or ground state is in some doubt; see the notes after the results.", "structure": {"cell": {"a": 6.753, "b": 8.069, "c": 4.753, "beta": 109.55}, "sites": [["Mn", "4g", 0, 0.3133, 0], ["Si", "4i", 0.2042, 0, 0.4037], ["O", "2c", 0, 0, 0.5], ["O", "4i", 0.3983, 0, 0.7264], ["O", "8j", 0.2112, 0.1644, 0.2125]], "relaxed_in": "r²SCAN+U (U = 1.7 eV on Mn)", "starting_structure": "a calculated one from the Open Quantum Materials Database"}, "values": {"band_gap_eV": 3.47, "gap_type": "indirect", "valence_top_at": "near k = (0.8, 0, −0.19)", "conduction_bottom_at": "zone-boundary point k = (1, 0, −0.5)", "least_direct_gap_eV": 3.51, "least_direct_gap_at": "zone-boundary point k = (1, 0, −0.5)", "sizes_of_the_largest_moments_within_atomic_spheres_μB": {"Mn": 3.3}}, "ground_state": {"method": "r²SCAN+U", "program": "dft", "energy_above_hull_meV_per_atom": 56, "band_gap_eV": 1.95, "magnetic_order": "antiferromagnetic"}, "notes_on_the_results": {"notes": ["The remaining notes are on the crystal's structure and ground state.", "In rougher runs, whose k-points may differ, another magnetic order lies only 2.0 meV per Mn above the one that is given, and has a gap in r²SCAN+U that is about 0.6 eV narrower."]}, "run_times": {"this_property": ["HSE06 single point with band energies (11 atoms, 75 k-points, bands at 6 k-points, spin-polarised): 28 s on 16 vCPUs (AMD EPYC)."]}}